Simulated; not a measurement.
{"formula": "NiTa2O6", "space_group": "P4_2/mnm", "property": "phonon spectrum", "method": {"name": "harmonic phonons by finite displacements in r²SCAN+U", "program": "The DFT code for the forces and phonopy 4.13 for the interpolation, with our own scripts for the force constants and sums", "known_error": "In our tests of r²SCAN on magnetic insulators, mostly with a U, the highest optical frequency at Γ, without any longitudinal shift, was typically 1% from the measured one and at worst 35% (17 crystals), and the entropy, which lacks the spins' part, up to 22% too low (4)."}, "notes": ["The force constants are from frozen waves at 10 distinct wavevectors, on a superlattice that is at least 13 Å across.", "Its magnetic state has less symmetry than its space group, as has any distortion that comes with it, which can split modes, and where it makes two kinds of one named point, the softer is listed.", "The LO–TO splitting is from Born charges and ε∞ found by perturbation theory with PBEsol+U, on the crystal as relaxed in PBEsol+U, with a U of 6.2 eV on Ni, so the longitudinal modes and the highest frequency are less sure than the rest.", "The sums over the modes are given whether or not the crystal survives to each temperature, and leave out anharmonicity, thermal expansion and the spins' part.", "An instability between the calculated wavevectors could be missed, as could a weak one to a uniform strain.", "The Debye temperature is that of a Debye spectrum with the same mean frequency, and can lie far from the usual one, which rests on the sound waves.", "The dispersion's lines are in the reciprocal axes of the conventional cell, and run from Γ up to the wave that doubles the primitive cell. A point with * is interpolated, which is least sure for the lowest branches, and can make a real mode imaginary. At ζ = 0 the longitudinal modes have their shift for that direction. The moments make some equivalent directions unlike. Each line is only one of those, and its indices don't say which.", "The values leave out spin–orbit coupling.", "The remaining notes are on the crystal's structure and ground state.", "In our tests on oxides of divalent Mn or Ni, the gap in r²SCAN with a U was mostly too narrow, by up to 1.8 eV.", "r²SCAN+U can choose the wrong magnetic order, or give one to a crystal that really has none."], "values": {"has_imaginary_modes": false, "highest_frequency_cm-1": 886, "optical_frequencies_at_gamma_cm-1": [28, 28, 124, 135, 139, 139, 178, 178, 195, 195, 211, 214, 223, 239, 239, 240, 240, 241, 245, 245, 246, 249, 279, 314, 314, 332, 398, 415, 415, 420, 429, 436, 436, 444, 444, 480, 509, 509, 536, 548, 573, 573, 575, 576, 630, 643, 688, 690, 699, 862, 886], "frequencies_at_zone_boundary_cm-1": {"M": [23, 23, 67, 67, 91, 91, 127, 127, 142, 142, 199, 199, 212, 212, 233, 233, 249, 249, 251, 251, 285, 285, 299, 299, 307, 307, 324, 324, 330, 330, 360, 360, 401, 401, 452, 452, 457, 457, 461, 461, 506, 506, 526, 526, 573, 573, 576, 576, 682, 682, 820, 820, 836, 836], "Z": [30, 30, 54, 54, 111, 111, 116, 116, 158, 158, 167, 167, 188, 188, 222, 222, 225, 225, 234, 234, 255, 255, 271, 271, 289, 289, 312, 312, 416, 416, 418, 418, 434, 434, 449, 449, 456, 456, 499, 499, 532, 532, 563, 563, 586, 586, 636, 636, 689, 689, 702, 702, 880, 880], "A": [33, 33, 69, 69, 116, 116, 124, 124, 157, 157, 191, 191, 200, 200, 203, 203, 250, 250, 256, 256, 272, 272, 304, 304, 316, 316, 326, 326, 341, 341, 395, 395, 411, 411, 430, 430, 431, 431, 490, 490, 504, 504, 508, 508, 563, 563, 588, 588, 682, 682, 825, 825, 830, 830], "X": [48, 48, 109, 109, 127, 127, 130, 130, 132, 132, 163, 163, 195, 195, 235, 235, 250, 250, 257, 257, 268, 268, 270, 270, 307, 307, 319, 319, 373, 373, 386, 386, 412, 412, 417, 417, 464, 464, 475, 475, 527, 527, 573, 573, 602, 602, 630, 630, 661, 661, 807, 807, 840, 840], "R": [58, 58, 101, 101, 121, 121, 127, 127, 150, 150, 185, 185, 186, 186, 224, 224, 231, 231, 245, 245, 260, 260, 285, 285, 290, 290, 335, 335, 372, 372, 396, 396, 416, 416, 428, 428, 450, 450, 497, 497, 514, 514, 573, 573, 596, 596, 632, 632, 662, 662, 816, 816, 830, 830]}, "dispersion_cm-1": {"(ζ, 0, 0)": {"ζ = 0": [0, 0, 0, 28, 28, 124, 135, 139, 139, 178, 178, 195, 203, 211, 214, 223, 239, 239, 240, 241, 243, 245, 246, 249, 279, 314, 314, 332, 355, 398, 415, 415, 420, 429, 436, 442, 444, 444, 480, 509, 536, 548, 551, 573, 573, 575, 630, 643, 688, 690, 699, 783, 862, 886], "ζ = 1/4*": [43, 48, 59, 80, 95, 120, 126, 135, 156, 156, 158, 178, 183, 218, 229, 232, 239, 239, 241, 253, 256, 256, 266, 272, 299, 299, 312, 317, 367, 377, 405, 412, 417, 422, 425, 434, 453, 455, 470, 492, 537, 541, 553, 566, 581, 599, 623, 640, 676, 676, 744, 800, 849, 873], "ζ = 1/2": [48, 48, 109, 109, 127, 127, 130, 130, 132, 132, 163, 163, 195, 195, 235, 235, 250, 250, 257, 257, 268, 268, 270, 270, 307, 307, 319, 319, 373, 373, 386, 386, 412, 412, 417, 417, 464, 464, 475, 475, 527, 527, 573, 573, 602, 602, 630, 630, 661, 661, 807, 807, 840, 840]}, "(ζ, ζ, 0)": {"ζ = 0": [0, 0, 0, 28, 28, 124, 135, 139, 139, 178, 178, 195, 203, 211, 214, 223, 239, 239, 240, 241, 243, 245, 246, 249, 279, 314, 314, 332, 355, 398, 415, 415, 420, 429, 436, 442, 444, 444, 480, 509, 536, 548, 551, 573, 573, 575, 630, 643, 688, 690, 699, 783, 862, 886], "ζ = 1/4": [25, 48, 51, 74, 119, 127, 129, 130, 134, 160, 172, 177, 197, 203, 231, 238, 238, 249, 250, 253, 260, 271, 272, 280, 292, 303, 317, 321, 354, 363, 393, 398, 414, 418, 418, 449, 451, 452, 462, 512, 518, 520, 536, 573, 575, 591, 611, 623, 660, 686, 775, 819, 839, 860], "ζ = 1/2": [23, 23, 67, 67, 91, 91, 127, 127, 142, 142, 199, 199, 212, 212, 233, 233, 249, 249, 251, 251, 285, 285, 299, 299, 307, 307, 324, 324, 330, 330, 360, 360, 401, 401, 452, 452, 457, 457, 461, 461, 506, 506, 526, 526, 573, 573, 576, 576, 682, 682, 820, 820, 836, 836]}, "(0, 0, ζ)": {"ζ = 0": [0, 0, 0, 28, 28, 124, 135, 139, 139, 178, 178, 195, 195, 211, 214, 223, 239, 239, 240, 240, 241, 245, 245, 249, 250, 314, 314, 332, 398, 415, 415, 420, 429, 436, 436, 444, 444, 480, 509, 509, 522, 536, 573, 573, 575, 575, 630, 643, 688, 690, 690, 699, 872, 886], "ζ = 1/4*": [25, 25, 38, 38, 63, 127, 127, 131, 141, 169, 169, 184, 193, 211, 211, 216, 228, 228, 240, 240, 251, 251, 253, 262, 266, 313, 313, 319, 406, 415, 415, 426, 428, 435, 435, 449, 449, 470, 504, 504, 527, 535, 566, 566, 582, 582, 632, 641, 688, 689, 695, 701, 874, 884], "ζ = 1/2": [30, 30, 54, 54, 111, 111, 116, 116, 158, 158, 167, 167, 188, 188, 222, 222, 225, 225, 234, 234, 255, 255, 271, 271, 289, 289, 312, 312, 416, 416, 418, 418, 434, 434, 449, 449, 456, 456, 499, 499, 532, 532, 563, 563, 586, 586, 636, 636, 689, 689, 702, 702, 880, 880]}}, "density_of_states": {"bin_width_cm-1": 50, "percent_of_modes": [3, 5, 9, 8, 10, 12, 5, 5, 10, 6, 5, 6, 3, 4, 0, 1, 4, 1]}, "mean_frequency_cm-1": 367, "mean_frequency_by_element_cm-1": {"Ni": 210, "Ta": 166, "O": 460}, "debye_temperature_of_the_mean_frequency_K": 704, "widest_gap_cm-1": 14, "branch_groups": [{"branches": 48, "range_cm-1": [0, 643], "kinetic_energy_percent": {"O": 63, "Ta": 25, "Ni": 12}}, {"branches": 6, "range_cm-1": [657, 886], "kinetic_energy_percent": {"O": 98}}], "zero_point_energy_meV_per_atom": 68.3, "vibrational_free_energy_meV_per_atom": {"50 K": 68, "100 K": 66, "200 K": 57, "298 K": 41, "600 K": -45, "1000 K": -215}, "vibrational_entropy_J_per_K_mol_atoms": {"50 K": 1.6, "100 K": 5.0, "200 K": 12.7, "298 K": 19.5, "600 K": 34.3, "1000 K": 46.4}, "isochoric_heat_capacity_J_per_K_mol_atoms": {"50 K": 2.9, "100 K": 7.6, "200 K": 14.9, "298 K": 18.8, "600 K": 23.0, "1000 K": 24.2}, "isochoric_specific_heat_at_298_K_J_per_g_K": 0.328, "mean_on_site_force_constant_N_per_m": {"Ni": 169, "Ta": 449, "O": 233}, "rms_displacement_along_one_axis_at_298_K_Å": {"Ni": 0.067, "Ta": 0.078, "O": 0.074}, "rms_displacement_along_one_axis_at_0_K_Å": {"Ni": 0.039, "Ta": 0.03, "O": 0.053}, "rms_displacement_by_axis_at_298_K_Å": {"Ni": {"c": 0.061, "perpendicular to c": 0.069}, "Ta": {"c": 0.065, "perpendicular to c": 0.083}, "O": {"c": 0.069, "perpendicular to c": 0.076}}}, "structure": {"cell": {"a": 4.73, "c": 9.114}, "sites": [["Ni", "2a", 0, 0, 0], ["Ta", "4e", 0, 0, 0.3314], ["O", "4f", 0.31, 0.31, 0], ["O", "8j", 0.2971, 0.2971, 0.3255]], "relaxed_in": "r²SCAN+U (U = 2.4 eV on Ni)", "starting_structure": "a measured one from the Crystallography Open Database"}, "ground_state": {"method": "r²SCAN+U", "program": "dft", "energy_above_hull_meV_per_atom": 0, "magnetic_order": "antiferromagnetic"}, "notes_on_the_results": {"notes": ["The optical frequencies at Γ are without the shift of the longitudinal modes, which takes none above the highest.", "The zone's boundary is listed only where a wave doubles the cell. The softest mode there has 99% of its kinetic energy on Ta, and moves the atoms mostly perpendicular to c. Ta moves furthest.", "The forces are those of its calculated antiferromagnetic order at 0 K."]}, "run_times": {"this_property": ["r²SCAN+U single point, 189 runs (spin-polarised): from 26 s (36 atoms, 32 k-points) to 4.9 min (144 atoms, 8 k-points) on 16 vCPUs, summing to 5.5 h.", "PBEsol+U single point (36 atoms, 24 k-points, spin-polarised): 28 s on 4 vCPUs (AMD EPYC).", "PBEsol+U single point (36 atoms, 90 k-points, spin-polarised): 18 s on 16 vCPUs (AMD EPYC).", "PBEsol+U relaxation (36 atoms, 24 k-points, spin-polarised, 5 steps): 14 s on 16 vCPUs (AMD EPYC).", "PBEsol+U single point with band energies, 2 runs (36 atoms, 90 k-points, spin-polarised): 36 s (bands at 15 k-points) and 65 s (bands at 55 k-points) on 16 vCPUs (AMD EPYC).", "PBEsol+U DFPT permittivity and Born charges with their ground state (36 atoms, 24 k-points, 96-point k-mesh for the field's response in a reduced basis, spin-polarised): 7.5 min on 16 vCPUs (AMD EPYC).", "phonopy, phonon spectrum and thermal properties from given force constants (18 atoms): 4 s on 4 vCPUs (AMD EPYC).", "phonopy, phonon density of states from given force constants (18 atoms): 2 s on 4 vCPUs (AMD EPYC).", "phonopy, phonon dispersion from given force constants (18 atoms): 2 s on 4 vCPUs (AMD EPYC).", "Together these used 91 vCPU-hours."]}}